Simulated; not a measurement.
{"formula": "RbBO2", "space_group": "R-3c", "property": "phonon spectrum", "method": {"name": "harmonic phonons by finite displacements in r²SCAN", "program": "The DFT code for the forces and phonopy 4.13 for the interpolation, with our own scripts for the force constants and sums", "known_error": "In our tests of r²SCAN on insulators without moments, the highest optical frequency at Γ, without any longitudinal shift, was typically 1.3% from the measured one (91 crystals) and the entropy at 298 K 1.2% (62), with nine in ten within about 6 and 4%, but one soft polar mode was 30% too low."}, "notes": ["The force constants are from frozen waves at 4 distinct wavevectors, on a superlattice that is at least 15 Å across.", "The LO–TO splitting is from Born charges and ε∞ found by perturbation theory with r²SCAN.", "The sums over the modes are given whether or not the crystal survives to each temperature, and leave out anharmonicity and thermal expansion.", "An instability between the calculated wavevectors could be missed, as could a weak one to a uniform strain.", "The Debye temperature is that of a Debye spectrum with the same mean frequency, and can lie far from the usual one, which rests on the sound waves.", "The dispersion's lines are in the reciprocal axes of the conventional cell, and run from Γ up to the wave that doubles the primitive cell. A point with * is interpolated, which is least sure for the lowest branches, and can make a real mode imaginary. At ζ = 0 the longitudinal modes have their shift for that direction.", "Wavevectors q are in the reciprocal axes of the conventional cell. After ≡ comes the shortest equivalent one.", "The remaining notes are on the crystal's structure and ground state.", "The gap in r²SCAN is typically 20 to 30% too narrow, by our tests."], "values": {"has_imaginary_modes": false, "highest_frequency_cm-1": 1538, "optical_frequencies_at_gamma_cm-1": [41, 56, 62, 62, 70, 70, 74, 76, 76, 81, 94, 94, 102, 102, 111, 112, 120, 122, 122, 123, 123, 142, 147, 147, 148, 152, 152, 175, 175, 178, 178, 179, 184, 375, 375, 382, 382, 468, 468, 470, 470, 604, 604, 605, 605, 702, 702, 715, 715, 727, 755, 771, 771, 953, 953, 957, 957, 1074, 1074, 1202, 1202, 1218, 1218, 1418, 1418, 1428, 1428, 1526, 1537], "frequencies_at_zone_boundary_cm-1": {"q = (0, 1/2, 1) ≡ (1/2, 1/2, 0)": [34, 47, 49, 58, 62, 64, 66, 67, 76, 76, 78, 82, 86, 88, 91, 96, 111, 111, 112, 113, 122, 122, 128, 135, 136, 137, 139, 145, 146, 154, 167, 167, 181, 182, 193, 211, 372, 376, 379, 384, 469, 470, 470, 472, 604, 605, 606, 609, 702, 703, 714, 715, 727, 757, 770, 770, 952, 954, 954, 957, 1074, 1074, 1203, 1203, 1224, 1262, 1420, 1422, 1449, 1477, 1520, 1538], "q = (1/2, 0, 1/2)": [38, 38, 51, 51, 63, 63, 66, 66, 73, 73, 78, 78, 85, 85, 93, 93, 102, 102, 118, 118, 125, 125, 131, 131, 138, 138, 147, 147, 155, 155, 169, 169, 178, 178, 208, 208, 375, 375, 381, 381, 469, 469, 470, 470, 605, 605, 606, 606, 709, 709, 709, 709, 747, 747, 770, 770, 954, 954, 955, 955, 1074, 1074, 1211, 1211, 1225, 1225, 1423, 1423, 1441, 1441, 1528, 1528], "q = (0, 0, 3/2) ≡ (0, 1, 1/2)": [52, 52, 52, 52, 57, 57, 68, 68, 77, 77, 77, 77, 97, 97, 97, 97, 104, 104, 128, 128, 128, 128, 128, 128, 133, 133, 133, 133, 145, 145, 179, 179, 179, 179, 199, 199, 376, 376, 376, 376, 471, 471, 471, 471, 605, 605, 607, 607, 709, 709, 709, 709, 745, 745, 770, 770, 953, 953, 953, 953, 1074, 1074, 1224, 1224, 1224, 1224, 1438, 1438, 1438, 1438, 1524, 1524]}, "dispersion_cm-1": {"(ζ, 0, 0)": {"ζ = 0": [0, 0, 0, 41, 56, 62, 62, 70, 71, 74, 76, 76, 81, 94, 100, 102, 102, 111, 112, 120, 122, 122, 123, 126, 142, 147, 147, 148, 152, 172, 175, 175, 178, 179, 184, 198, 375, 379, 382, 382, 468, 468, 470, 470, 604, 604, 605, 605, 702, 702, 715, 715, 727, 755, 771, 771, 953, 954, 957, 957, 1074, 1074, 1202, 1202, 1218, 1264, 1418, 1428, 1428, 1496, 1526, 1537], "ζ = 3/4*": [37, 48, 55, 57, 63, 65, 67, 70, 76, 78, 79, 82, 84, 86, 92, 96, 101, 107, 115, 117, 121, 123, 128, 131, 132, 141, 141, 144, 145, 160, 162, 170, 182, 184, 193, 210, 374, 374, 380, 382, 469, 470, 471, 471, 602, 605, 607, 610, 702, 703, 714, 715, 727, 757, 770, 770, 952, 953, 955, 955, 1074, 1074, 1203, 1203, 1233, 1256, 1420, 1423, 1452, 1476, 1518, 1538], "ζ = 3/2": [34, 47, 49, 58, 62, 64, 66, 67, 76, 76, 78, 82, 86, 88, 91, 96, 111, 111, 112, 113, 122, 122, 128, 135, 136, 137, 139, 145, 146, 154, 167, 167, 181, 182, 193, 211, 372, 376, 379, 384, 469, 470, 470, 472, 604, 605, 606, 609, 702, 703, 714, 715, 727, 757, 770, 770, 952, 954, 954, 957, 1074, 1074, 1203, 1203, 1224, 1262, 1420, 1422, 1449, 1477, 1520, 1538]}, "(ζ, ζ, 0)": {"ζ = 0": [0, 0, 0, 41, 56, 62, 62, 70, 71, 74, 76, 76, 81, 94, 100, 102, 102, 111, 112, 120, 122, 122, 123, 126, 142, 147, 147, 148, 152, 172, 175, 175, 178, 179, 184, 198, 375, 379, 382, 382, 468, 468, 470, 470, 604, 604, 605, 605, 702, 702, 715, 715, 727, 755, 771, 771, 953, 954, 957, 957, 1074, 1074, 1202, 1202, 1218, 1264, 1418, 1428, 1428, 1496, 1526, 1537], "ζ = 1/3*": [26, 36, 53, 58, 62, 62, 67, 67, 68, 75, 77, 81, 87, 88, 93, 97, 106, 110, 111, 114, 121, 121, 128, 132, 138, 139, 140, 146, 153, 159, 165, 169, 181, 184, 191, 206, 373, 378, 379, 383, 469, 470, 470, 472, 604, 604, 607, 608, 702, 703, 714, 715, 727, 756, 770, 770, 952, 954, 955, 957, 1074, 1074, 1203, 1203, 1223, 1263, 1419, 1424, 1442, 1484, 1521, 1538], "ζ = 1/2": [34, 47, 49, 58, 62, 64, 66, 67, 76, 76, 78, 82, 86, 88, 91, 96, 111, 111, 112, 113, 122, 122, 128, 135, 136, 137, 139, 145, 146, 154, 167, 167, 181, 182, 193, 211, 372, 376, 379, 384, 469, 470, 470, 472, 604, 605, 606, 609, 702, 703, 714, 715, 727, 757, 770, 770, 952, 954, 954, 957, 1074, 1074, 1203, 1203, 1224, 1262, 1420, 1422, 1449, 1477, 1520, 1538]}, "(0, 0, ζ)": {"ζ = 0": [0, 0, 0, 41, 60, 62, 62, 70, 70, 74, 76, 76, 81, 94, 94, 102, 102, 111, 120, 122, 122, 123, 123, 137, 142, 147, 147, 148, 152, 152, 175, 175, 178, 178, 179, 227, 375, 375, 382, 382, 468, 468, 470, 470, 604, 604, 605, 605, 702, 702, 715, 715, 746, 755, 771, 771, 953, 953, 957, 957, 1074, 1074, 1202, 1202, 1218, 1218, 1418, 1418, 1428, 1428, 1526, 1537], "ζ = 3/4*": [50, 50, 56, 56, 60, 62, 72, 74, 76, 76, 79, 79, 82, 85, 85, 93, 93, 110, 119, 123, 123, 129, 129, 130, 132, 132, 146, 146, 146, 164, 164, 167, 180, 180, 192, 219, 374, 374, 381, 381, 469, 469, 470, 470, 601, 604, 607, 610, 705, 705, 713, 713, 732, 757, 770, 771, 953, 953, 955, 955, 1074, 1074, 1203, 1203, 1238, 1238, 1420, 1420, 1455, 1455, 1519, 1536], "ζ = 3/2": [52, 52, 52, 52, 57, 57, 68, 68, 77, 77, 77, 77, 97, 97, 97, 97, 104, 104, 128, 128, 128, 128, 128, 128, 133, 133, 133, 133, 145, 145, 179, 179, 179, 179, 199, 199, 376, 376, 376, 376, 471, 471, 471, 471, 605, 605, 607, 607, 709, 709, 709, 709, 745, 745, 770, 770, 953, 953, 953, 953, 1074, 1074, 1224, 1224, 1224, 1224, 1438, 1438, 1438, 1438, 1524, 1524]}}, "density_of_states": {"bin_width_cm-1": 100, "percent_of_modes": [22, 26, 2, 6, 6, 0, 6, 11, 0, 6, 3, 0, 6, 0, 6, 3]}, "mean_frequency_cm-1": 491, "mean_frequency_by_element_cm-1": {"Rb": 87, "B": 898, "O": 490}, "debye_temperature_of_the_mean_frequency_K": 942, "widest_gap_cm-1": 181, "branch_groups": [{"branches": 36, "range_cm-1": [0, 227], "kinetic_energy_percent": {"Rb": 50, "O": 43}}, {"branches": 4, "range_cm-1": [372, 384], "kinetic_energy_percent": {"O": 98}}, {"branches": 4, "range_cm-1": [468, 473], "kinetic_energy_percent": {"O": 79, "B": 21}}, {"branches": 4, "range_cm-1": [601, 611], "kinetic_energy_percent": {"O": 69, "B": 31}}, {"branches": 4, "range_cm-1": [702, 715], "kinetic_energy_percent": {"B": 86, "O": 14}}, {"branches": 2, "range_cm-1": [727, 757], "kinetic_energy_percent": {"B": 72, "O": 28}}, {"branches": 2, "range_cm-1": [770, 771], "kinetic_energy_percent": {"O": 100}}, {"branches": 4, "range_cm-1": [952, 957], "kinetic_energy_percent": {"O": 85, "B": 15}}, {"branches": 2, "range_cm-1": [1073, 1074], "kinetic_energy_percent": {"B": 51, "O": 49}}, {"branches": 4, "range_cm-1": [1202, 1264], "kinetic_energy_percent": {"B": 66, "O": 34}}, {"branches": 4, "range_cm-1": [1418, 1496], "kinetic_energy_percent": {"B": 71, "O": 29}}, {"branches": 2, "range_cm-1": [1516, 1538], "kinetic_energy_percent": {"B": 74, "O": 26}}], "zero_point_energy_meV_per_atom": 91.3, "vibrational_free_energy_meV_per_atom": {"50 K": 91, "100 K": 87, "200 K": 73, "298 K": 52, "600 K": -44, "1000 K": -222}, "vibrational_entropy_J_per_K_mol_atoms": {"50 K": 3.5, "100 K": 9.2, "200 K": 17.5, "298 K": 23.6, "600 K": 36.8, "1000 K": 48.2}, "isochoric_heat_capacity_J_per_K_mol_atoms": {"50 K": 6.0, "100 K": 10.2, "200 K": 13.9, "298 K": 16.5, "600 K": 21.1, "1000 K": 23.2}, "isochoric_specific_heat_at_298_K_J_per_g_K": 0.515, "mean_on_site_force_constant_N_per_m": {"Rb": 45, "B": 642, "O": 374}, "rms_displacement_along_one_axis_at_298_K_Å": {"Rb": 0.14, "B": 0.124, "O": 0.143}, "rms_displacement_along_one_axis_at_0_K_Å": {"Rb": 0.052, "B": 0.06, "O": 0.069}, "rms_displacement_by_axis_at_298_K_Å": {"Rb": {"c": 0.151, "perpendicular to c": 0.134}, "B": {"c": 0.151, "perpendicular to c": 0.107}, "O": {"c": 0.189, "perpendicular to c": 0.113}}}, "measured": ["The measured heat capacity is 18.52 J/(K·mol of atoms), at 298.15 K (quoted by the CRC Handbook of Chemistry and Physics, 2000).", "The measured standard entropy is 23.57 J/(K·mol of atoms), at 298.15 K (quoted by the CRC Handbook of Chemistry and Physics, 2000).", "A measured heat capacity is at constant pressure, and so tends to lie above one at constant volume. It also includes any share of the spins and of the conduction electrons.", "A measured entropy includes any share of the spins and of the conduction electrons, and what expansion adds, which a value at a fixed volume leaves out.", "Measured: heat capacity 74.1 J/(mol K) (298 K).", "Measured: heat capacity 74.1 J/(mol K), or 18.5 J/(K·mol of atoms) (298 K).", "Measured: standard entropy 94.3 J/(mol K) (298 K).", "Measured: standard entropy 22.54 cal/(mol K) (298 K)."], "structure": {"cell": {"a": 13.178, "c": 7.719}, "sites": [["Rb", "18e", 0.4388, 0, 0.25], ["B", "18e", 0.1097, 0, 0.25], ["O", "18e", 0.2096, 0, 0.25], ["O", "18e", 0.8952, 0, 0.25]], "relaxed_in": "r²SCAN", "starting_structure": "a measured one from the Crystallography Open Database"}, "ground_state": {"method": "r²SCAN", "program": "dft", "energy_above_hull_meV_per_atom": 0, "magnetic_order": "none"}, "notes_on_the_results": {"notes": ["The optical frequencies at Γ are without the shift of the longitudinal modes, which takes none above the highest.", "The zone's boundary is listed only where a wave doubles the cell. The softest mode there has 74% of its kinetic energy on Rb and 22% on O, and moves the atoms mostly along c. O moves furthest."]}, "run_times": {"this_property": ["r²SCAN single point (24 atoms, 32 k-points): 16 s on 4 vCPUs (AMD EPYC).", "r²SCAN single point, 60 runs: from 8 s (24 atoms, 32 k-points) to 24 s (48 atoms, 16 k-points) on 16 vCPUs (AMD EPYC), summing to 16 min.", "r²SCAN DFPT permittivity and Born charges with their ground state (24 atoms, 3×3×3 k-mesh, further k-points of its own for the field's response): 14 s on 16 vCPUs (AMD EPYC).", "phonopy, phonon spectrum and thermal properties from given force constants (24 atoms): 6 s on 4 vCPUs (AMD EPYC).", "phonopy, phonon density of states from given force constants (24 atoms): 3 s on 4 vCPUs (AMD EPYC).", "phonopy, phonon dispersion from given force constants (24 atoms): 2 s on 4 vCPUs (AMD EPYC).", "Together these used 4.5 vCPU-hours."]}}